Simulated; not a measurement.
{"formula": "C2H7O8PSr", "space_group": "P2_1/c", "property": "orbital make-up of the electronic states", "method": {"name": "r²SCAN+rVV10, with Löwdin's projections of the states", "program": "our DFT code", "known_error": "In our tests on 61 crystals, our DFT code and VASP agreed within 0.05 eV on a centre and 1 point on a share nine times in ten, but another choice of orbitals often changes a share by 10 to 60% of itself, and typically moves a centre by 0.1 eV, or by 0.3 for an early metal's d and 0.7 for a metal's p."}, "notes": ["Our DFT code projects the states on free atoms' orbitals, made orthogonal by Löwdin's method, and our own script averages over energy, so counts and shares are approximate.", "A shell's centre is the mean energy of the middle 80% of its filled states, over all its element's atoms, and its marks are the means around their 10% and 90% points. Its count includes its share of the bonds, so a formally empty shell has one too.", "What a shell has below the lowest energy that is counted, as in the 2s bands of N, O and F, is left out, so its count can be short.", "Energies are from the valence-band top, and states are counted down to −12 eV. A shell may have gaps between its marks, so its centre is a mean and needn't be a level. Weight in a distant band can pull a mark far out, and the centre too.", "The shares of the highest filled and the lowest empty state are means over any states that are degenerate with them. Those within 0.3 eV can differ, since a flatter band nearby can outweigh that state.", "The rest of the states lies in shells that aren't named, such as most elements' outer s, or in no orbital, as between the atoms. Most metals' empty p shells aren't projected on, so their neighbours' counts and shares take in part of that weight.", "The empty d shell of Sr is projected on for the shares, and not for the counts.", "The d shell of Sr is wide enough to take in part of the neighbours' states, so its weight in the filled states can be too high.", "The remaining notes are on the crystal's structure and ground state.", "The gap in r²SCAN+rVV10 is typically 20 to 30% too narrow, by our tests."], "values": {"filled_shells": {"H 1s": {"electrons_per_atom": 0.4, "centre_eV": -6.41, "lower_mark_eV": -8.1, "upper_mark_eV": -2.6}, "C 2p": {"electrons_per_atom": 2.2, "centre_eV": -5.08, "lower_mark_eV": -7.8, "upper_mark_eV": -0.7}, "P 3p": {"electrons_per_atom": 1.3, "centre_eV": -4.9, "lower_mark_eV": -7.7, "upper_mark_eV": -1.9}, "O 2p": {"electrons_per_atom": 4.9, "centre_eV": -3.06, "lower_mark_eV": -7.1, "upper_mark_eV": -0.6}}, "shares_within_0.3_eV_of_the_valence_band_top_percent": {"O 2p": 72, "C 2p": 18, "H 1s": 2, "P 3p": 1, "Sr 4d": 1, "the rest": 6}, "shares_within_0.3_eV_of_the_conduction_band_bottom_percent": {"C 2p": 46, "O 2p": 31, "H 1s": 7, "Sr 4d": 4, "P 3p": 2, "the rest": 9}, "shares_of_the_highest_filled_state_percent": {"O 2p": 72, "C 2p": 18, "H 1s": 2, "P 3p": 1, "Sr 4d": 1, "the rest": 5}, "shares_of_the_lowest_empty_state_percent": {"C 2p": 43, "O 2p": 28, "H 1s": 12, "Sr 4d": 4, "P 3p": 1, "the rest": 12}}, "structure": {"cell": {"a": 6.107, "b": 11.149, "c": 11.873, "beta": 118.81}, "sites": [["Sr", "4e", 0.1445, 0.0819, 0.1915], ["H", "4e", 0.0521, 0.6468, 0.7851], ["H", "4e", 0.2269, 0.5735, 0.1702], ["H", "4e", 0.2411, 0.1292, 0.5085], ["H", "4e", 0.3238, 0.6381, 0.2968], ["H", "4e", 0.3443, 0.6301, 0.5942], ["H", "4e", 0.4327, 0.0436, 0.812], ["H", "4e", 0.4831, 0.1888, 0.7176], ["C", "4e", 0.2013, 0.195, 0.9288], ["C", "4e", 0.3547, 0.211, 0.5295], ["P", "4e", 0.359, 0.6732, 0.98], ["O", "4e", 0.1484, 0.0981, 0.9629], ["O", "4e", 0.1395, 0.2235, 0.8138], ["O", "4e", 0.2113, 0.5721, 0.2486], ["O", "4e", 0.1946, 0.5959, 0.8559], ["O", "4e", 0.2224, 0.7093, 0.4652], ["O", "4e", 0.4205, 0.2435, 0.1532], ["O", "4e", 0.4189, 0.5869, 0.6782], ["O", "4e", 0.4284, 0.6003, 0.0988]], "relaxed_in": "r²SCAN+rVV10", "starting_structure": "a measured one from the Crystallography Open Database"}, "ground_state": {"method": "r²SCAN+rVV10", "program": "our DFT code", "energy_above_hull_meV_per_atom": 91, "magnetic_order": "none"}, "run_times": {"this_property": ["Our DFT code, r²SCAN+rVV10 single point with density of states, 2 runs (76 atoms, 36 k-points, 270-point k-mesh for the density of states): 2.5 to 2.6 min each on 16 vCPUs (AMD EPYC).", "Of these, the runs added for the analysis of the shells (methods run: r²SCAN+rVV10) used 42 vCPU-minutes.", "Of these, the runs added for the analysis of the band edges (methods run: r²SCAN+rVV10) used 39 vCPU-minutes.", "A calculation may also rest on runs that weren't added for it."]}}